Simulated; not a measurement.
{"formula": "Ca5Ag3", "space_group": "I4/mcm", "property": "plasma frequency and Fermi velocity", "method": {"name": "r²SCAN", "program": "The DFT code and BoltzTraP2 26.3.1", "known_error": "In our tests on 28 metals, its plasma frequencies missed the measured ones by 13% in the median and were mostly too high, most of all in the magnets Fe and FeSn, at 1.7 and 2.6 times the measured."}, "notes": ["BoltzTraP2 interpolated the bands from 725 irreducible k-points. The sums over the Fermi surface are at 300 K, without spin–orbit coupling. The plasma frequency is Drude's, unscreened. All electrons are taken to have one mean free path λ, which isn't calculated. Correlations that make electrons heavier are left out."], "structure": {"cell": {"a": 7.951, "c": 14.966}, "sites": [["Ca", "4c", 0, 0, 0], ["Ca", "16l", 0.1692, 0.6692, 0.1451], ["Ag", "4a", 0, 0, 0.25], ["Ag", "8h", 0.3752, 0.8752, 0]], "relaxed_in": "r²SCAN", "starting_structure": "a measured one from the Crystallography Open Database"}, "values": {"plasma_frequency_eV": 3.18, "rms_fermi_velocity_1e5_m_per_s": 4.25, "resistivity_times_mean_free_path_1e-16_ohm_m2": 22.1, "lowest_plasma_frequency_eV": 3.05, "highest_plasma_frequency_eV": 3.25, "resistivity_times_mean_free_path_along_best_axis_1e-16_ohm_m2": 21.0, "resistivity_times_mean_free_path_along_worst_axis_1e-16_ohm_m2": 24.7}, "ground_state": {"method": "r²SCAN", "program": "dft", "energy_above_hull_meV_per_atom": 0, "magnetic_order": "none"}, "notes_on_the_results": {"notes": ["The plasma frequency is 3.25 eV in the ab plane and 3.05 along c, with a root mean square of 3.18.", "The resistivity times λ is 21.0 × 10⁻¹⁶ Ω m² in the ab plane and 24.7 along c, with a harmonic mean of 22.1."]}, "run_times": {"this_property": ["r²SCAN single point with band energies, 9 runs (16 atoms, 5×5×5 k-mesh): from 9 s (bands at 22 k-points) to 64 s (bands at 725 k-points) on 16 vCPUs (AMD EPYC), summing to 4.2 min.", "BoltzTraP2, band interpolation and Boltzmann transport, 5 runs (16 atoms, 9 bands): from 4 s (22 irreducible k-points) to 11 s (725 irreducible k-points) on 4 vCPUs (Intel Xeon), summing to 32 s.", "Together these used 70 vCPU-minutes."]}}